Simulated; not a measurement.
{"formula": "K4I2O9", "space_group": "P6_3/mmc", "property": "Seebeck coefficient against doping and temperature", "of": {"carriers": "electrons"}, "method": {"name": "Boltzmann equation at a constant relaxation time, on HSE06's bands with spin–orbit coupling, as our own script fitted them to its levels and r²SCAN's", "program": "The DFT code and BoltzTraP2 26.3.1", "known_error": "In our only tests with gaps over 1 eV in r²SCAN, on three oxides and TiCoSb, whose gaps reach 2.2 eV, it fell short of all 14 measured coefficients, typically by a third. Our checks add no k-points between the lines that a note describes, so a value can occasionally be off by several times what they show, above all where many bands cross near an edge, as in a supercell."}, "notes": ["Each mass is that of one parabolic band with as many electrons and the same conductivity or Seebeck coefficient.", "The values without an axis are for grains of all orientations side by side.", "While one sign of carrier conducts, the coefficient depends on how the relaxation time changes with energy, and not on its length. The second set of values has scattering in proportion to the density of states, which in doped crystals missed measurements by more, nearly always falling short, and sometimes had the wrong sign.", "The highest power factor is sought among the dopings of 10¹⁷ to 10²¹ per cm³ that give the coefficient the carriers' own sign, and leave the Fermi level within 0.5 eV of the gap.", "Doping only moves the Fermi level in the static crystal's bands, which is crude at 10²¹ per cm³. Phonon drag and polarons are left out, and whether the crystal can be so doped or so heated isn't calculated.", "The remaining notes are on the crystal's structure and ground state.", "The gap in r²SCAN is typically 20 to 30% too narrow, by our tests."], "values": {"net_doping_per_cm3": [1e+18, 1e+19, 1e+20, 1e+21], "seebeck_coefficient_microvolt_per_K": {"300 K": [-441, -248, -91, -18], "600 K": [-533, -336, -154, -33], "900 K": [-585, -388, -198, -49]}, "seebeck_coefficient_with_scattering_by_density_of_states_microvolt_per_K": {"300 K": [-392, -202, -57, 12], "600 K": [-479, -283, -106, 17], "900 K": [-528, -331, -142, 11]}, "seebeck_coefficient_by_axis_microvolt_per_K": {"a": {"300 K": [-441, -248, -91, -21], "600 K": [-535, -338, -157, -40], "900 K": [-589, -392, -203, -58]}, "c": {"300 K": [-441, -248, null, null], "600 K": [-530, -333, -149, null], "900 K": [null, null, null, null]}}, "conductivity_over_relaxation_time_1e18_per_ohm_m_s": {"300 K": [0.04, 0.4, 3.7, 22], "600 K": [0.037, 0.37, 3.5, 20], "900 K": [0.033, 0.33, 3.1, 18]}, "conductivity_over_relaxation_time_by_axis_1e18_per_ohm_m_s": {"a": {"300 K": [0.039, 0.38, 3.6, 23], "600 K": [0.036, 0.36, 3.4, 22], "900 K": [0.032, 0.32, 3.1, 20]}, "c": {"300 K": [0.043, 0.43, 4.0, null], "600 K": [0.04, 0.39, 3.7, null], "900 K": [null, null, null, null]}}, "fermi_level_above_the_conduction_band_bottom_eV": {"300 K": [-0.07, 0.0, 0.11, 0.42], "600 K": [-0.19, -0.07, 0.08, 0.4], "900 K": [-0.34, -0.16, 0.04, 0.37]}, "conductivity_mass_in_electron_masses": {"300 K": [0.7, 0.71, 0.76, 1.3], "600 K": [0.76, 0.76, 0.81, 1.4], "900 K": [0.85, 0.85, 0.91, 1.5]}, "seebeck_mass_in_electron_masses": {"300 K": [0.67, 0.67, 0.7, 0.59], "600 K": [0.68, 0.68, 0.68, 0.56], "900 K": [0.68, 0.68, 0.68, 0.56]}, "highest_power_factor_over_relaxation_time_1e10_W_per_m_K2_s": {"300 K": 3.3, "600 K": 8.3, "900 K": 13}, "doping_at_that_power_factor_per_cm3": {"300 K": 5e+19, "600 K": 1e+20, "900 K": 2e+20}, "seebeck_coefficient_at_that_power_factor_microvolt_per_K": {"300 K": -130, "600 K": -149, "900 K": -163}, "gap_of_these_bands_eV": 4.03}, "structure": {"cell": {"a": 6.102, "c": 15.942}, "sites": [["K", "2a", 0, 0, 0], ["K", "2b", 0, 0, 0.25], ["K", "4f", "1/3", "2/3", 0.1104], ["I", "4f", "1/3", "2/3", 0.6595], ["O", "6h", 0.5315, 0.063, 0.25], ["O", "12k", 0.1828, 0.3656, 0.6066]], "relaxed_in": "r²SCAN", "starting_structure": "a measured one from the Crystallography Open Database"}, "ground_state": {"method": "r²SCAN", "program": "dft", "energy_above_hull_meV_per_atom": 0, "magnetic_order": "none"}, "notes_on_the_results": {"notes": ["The bands are r²SCAN's, corrected by a fit to HSE06's own levels at 25 k-points. Near the edges the fit misses a point that is left out of it by about 3 meV, on average.", "The bands have a gap of 4.03 eV, against a gap of 2.84 eV in r²SCAN with spin–orbit coupling.", "The sums count the calculated bands' states within 1.2 eV of the band edges, with BoltzTraP2's limit on the Fermi function's argument (fd._FD_XMAX) set to 60. For the second set, our script finds the mean squared velocity at each energy in bins of 0.005 meV, on up to eight randomly shifted k-meshes.", "BoltzTraP2 interpolated the bands from 63 k-points that symmetry leaves distinct, and misses further points near the edges by about 1 meV. The crystal's lattice planes lie up to 15.9 Å apart, so each k-point near a band edge was put on a line of 12 across the zone, at right angles to those planes. As a check, the sums were repeated with lines of half as many, and with a Fourier series that is smoother from one line to the next, each time with other random shifts. That changes the given tables of Seebeck coefficients and conductivities by 5% or less, with a coefficient's size taken as at least 86 μV/K and at most 500. Any that it changes by over 5%, or doesn't give, is null, as is an axis's coefficient wherever its conductivity is. So is any mass or power factor that rests on one, or itself changes by over 10%, or whose best doping isn't settled."]}, "run_times": {"this_property": ["r²SCAN+SOC single point with band energies, 4 runs (30 atoms, 32 k-points): from 28 s (bands at 6 k-points) to 70 s (bands at 26 k-points) on 16 vCPUs (Intel Xeon), summing to 2.9 min.", "Gaussian-process model of a hybrid's correction to the bands, 3 runs: 1 s each on 4 vCPUs (AMD EPYC), summing to 3 s.", "HSE06+SOC single point with band energies, 4 runs (30 atoms, 18 k-points, light settings): from 2.9 min (bands at 1 k-point) to 9.8 min (bands at 6 k-points) on 16 vCPUs (Intel Xeon), summing to 29 min.", "r²SCAN+SOC single point with band energies (30 atoms, 32 k-points, bands at 46 k-points): 85 s on 16 vCPUs (Intel Xeon).", "BoltzTraP2, band interpolation and Boltzmann transport, 3 runs (30 atoms, 22 bands): from 21 s (42 irreducible k-points) to 29 s (63 irreducible k-points) on 4 vCPUs (AMD EPYC), summing to 72 s.", "Together these used 8.9 vCPU-hours."]}}